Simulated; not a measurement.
{"formula": "Li3SmAs2", "space_group": "P-3m1", "property": "effective masses", "method": {"name": "r²SCAN without spin–orbit coupling or phonons, as the bare bands' conductivity masses, averaged over each edge's carriers at 300 K", "program": "Our DFT code and BoltzTraP2 26.3.1", "known_error": "We have no test with 4f electrons in the core, and in our tests against HSE06 with spin–orbit coupling, r²SCAN's mean masses were 8% off for the electrons of 12 semiconductors and 13% off for the holes of nine, which were mostly too light."}, "notes": ["A carrier's mass is the harmonic mean over directions.", "The distance to the next band is the least at one k-point, among the states within 0.1 eV of the edge.", "Real 4f levels, which are left out, can lie within the gap, and then take the place of a band edge.", "The remaining notes are on the crystal's structure and ground state.", "Sm is calculated as trivalent, with its 4f electrons held in the core, so their moment and levels are left out. Its PAW file is pslibrary's, regenerated with an added f projector that was set by agreement with VASP.", "Sm's empty 4f level may really lie below the conduction band, and narrow the gap."], "caution": "The crystal's structure or ground state is in some doubt; see the notes after the results.", "values": {"electron_mass_mₑ": 0.32, "electron_masses_by_direction_mₑ": {"in the ab plane": 0.28, "along c": 0.44}, "electron_density_of_states_mass_mₑ": 0.88, "effective_density_of_conduction_states_at_300_K_per_cm3": 2.1e+19, "conduction_bottom_at": "L", "distance_to_the_next_conduction_band_eV": 2.26, "hole_mass_mₑ": 0.32, "hole_masses_by_direction_mₑ": {"in the ab plane": 1.1, "along c": 0.13}, "hole_density_of_states_mass_mₑ": 0.53, "effective_density_of_valence_states_at_300_K_per_cm3": 9.7e+18, "valence_top_at": "Γ", "distance_to_the_next_valence_band_eV": 0.15}, "structure": {"cell": {"a": 4.263, "c": 6.877}, "sites": [["Li", "1a", 0, 0, 0], ["Li", "2d", "1/3", "2/3", 0.1445], ["Sm", "1b", 0, 0, 0.5], ["As", "2d", "1/3", "2/3", 0.7553]], "relaxed_in": "r²SCAN", "starting_structure": "a calculated one, made by putting other elements into a structure from the Materials Project or the Crystallography Open Database and relaxing it with the learned potential PET-OMat"}, "ground_state": {"method": "r²SCAN", "program": "our DFT code", "energy_above_hull_meV_per_atom": 0, "magnetic_order_without_4f_moments": "none"}, "notes_on_the_results": {"notes": ["The remaining notes are on the crystal's structure and ground state.", "In r²SCAN, a gap as narrow as this crystal's is often half the real one, or less."]}, "run_times": {"this_property": ["Our DFT code, r²SCAN single point with band energies, 6 runs (6 atoms, 243 k-points): from 9 s (bands at 69 k-points) to 18 s (bands at 320 k-points) on 4 vCPUs (Intel Xeon), summing to 81 s.", "BoltzTraP2, band interpolation and Boltzmann transport (6 atoms, 4 bands, 624 irreducible k-points): 40 s on 4 vCPUs (Intel Xeon).", "Together these used 8.1 vCPU-minutes."]}}